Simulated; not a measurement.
{"formula": "Y2ScRhAl3Ge2", "space_group": "Amm2", "property": "plasma frequency and Fermi velocity", "method": {"name": "r²SCAN", "program": "The DFT code and BoltzTraP2 26.3.1", "known_error": "In our tests on 28 metals, its plasma frequencies missed the measured ones by 13% in the median and were mostly too high, most of all in the magnets Fe and FeSn, at 1.7 and 2.6 times the measured."}, "notes": ["BoltzTraP2 interpolated the bands from 217 irreducible k-points. The sums over the Fermi surface are at 300 K, without spin–orbit coupling. The plasma frequency is Drude's, unscreened. All electrons are taken to have one mean free path λ, which isn't calculated. Correlations that make electrons heavier are left out."], "values": {"plasma_frequency_eV": 2.68, "rms_fermi_velocity_1e5_m_per_s": 4.32, "resistivity_times_mean_free_path_1e-16_ohm_m2": 30.8, "lowest_plasma_frequency_eV": 2.52, "highest_plasma_frequency_eV": 2.96, "resistivity_times_mean_free_path_along_best_axis_1e-16_ohm_m2": 23.7, "resistivity_times_mean_free_path_along_worst_axis_1e-16_ohm_m2": 37.3}, "structure": {"cell": {"a": 4.185, "b": 11.798, "c": 6.883}, "sites": [["Y", "4d", 0, 0.2072, 0], ["Sc", "2a", 0, 0, 0.3814], ["Rh", "2a", 0, 0, 0.7776], ["Al", "2b", 0.5, 0, 0.0213], ["Al", "4e", 0.5, 0.1147, 0.6717], ["Ge", "4e", 0.5, 0.161, 0.2918]], "relaxed_in": "r²SCAN", "starting_structure": "a calculated one from the Open Quantum Materials Database"}, "ground_state": {"method": "r²SCAN", "program": "dft", "energy_above_hull_meV_per_atom": 6, "magnetic_order": "none"}, "notes_on_the_results": {"notes": ["The plasma frequency is 2.96 eV along a, 2.55 along c and 2.52 along b, with a root mean square of 2.68. On their own k-mesh, these sums have 0.28 states per eV and atom at the Fermi level.", "The resistivity times λ is 23.7 × 10⁻¹⁶ Ω m² along a, 35.4 along b and 37.3 along c, with a harmonic mean of 30.8."]}, "run_times": {"this_property": ["r²SCAN single point with band energies (9 atoms, 288 k-points, bands at 80 k-points): 28 s on 4 vCPUs (AMD EPYC).", "r²SCAN single point with band energies, 2 runs (9 atoms, 288 k-points): 11 s (bands at 217 k-points) and 15 s (bands at 320 k-points) on 16 vCPUs (AMD EPYC).", "BoltzTraP2, band interpolation and Boltzmann transport, 2 runs (9 atoms): 3 s (5 bands, 80 irreducible k-points) and 4 s (6 bands, 217 irreducible k-points) on 4 vCPUs (AMD EPYC).", "Together these used 9.3 vCPU-minutes."]}}